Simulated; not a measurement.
{"formula": "KNaFeO3", "space_group": "C2/c", "property": "orbital make-up of the electronic states", "method": {"name": "r²SCAN+U (U = 2.5 eV on Fe), with Löwdin's projections of the states", "program": "our DFT code", "known_error": "In our tests on eleven compounds of Cr to Ni, VASP's U, which acts on other orbitals than our DFT code's, gave the d states 1 to 9 points more of the valence edge, in one made the lowest empty state another band's, and moved the d states' centre up by up to 0.4 eV and the anion's p down by up to 0.6 in the five where those were compared, while another choice of orbitals often changes a share by 10 to 60% of itself."}, "notes": ["Our DFT code projects the states on free atoms' orbitals, made orthogonal by Löwdin's method, and our own script averages over energy, so counts and shares are approximate.", "A shell's centre is the mean energy of the middle 80% of its filled states, over all its element's atoms, and its marks are the means around their 10% and 90% points. Its count includes its share of the bonds, so a formally empty shell has one too.", "What a shell has below the lowest energy that is counted, as in the 2s bands of N, O and F, is left out, so its count can be short.", "Energies are from the valence-band top, and states are counted down to −12 eV, or −17 for K 3p. A shell may have gaps between its marks, so its centre is a mean and needn't be a level. Weight in a distant band can pull a mark far out, and the centre too.", "The U lowers the filled states of the shell that it acts on and raises the empty ones, so these figures depend on its size.", "The shares of the highest filled and the lowest empty state are means over any states that are degenerate with them. Those within 0.3 eV can differ, since a flatter band nearby can outweigh that state.", "The rest of the states lies in shells that aren't named, such as most elements' outer s, or in no orbital, as between the atoms. Most metals' empty p shells aren't projected on, so their neighbours' counts and shares take in part of that weight.", "The remaining notes are on the crystal's structure and ground state.", "In our tests on oxides, the gap in r²SCAN with a U missed measured ones by 0.5 eV on average, and was about as often too wide as too narrow.", "r²SCAN+U can choose the wrong magnetic order, or give one to a crystal that really has none."], "caution": "The crystal's structure or ground state is in some doubt; see the notes after the results.", "structure": {"cell": {"a": 5.597, "b": 11.121, "c": 5.267, "beta": 98.49}, "sites": [["K", "4e", 0, 0.2438, 0.25], ["Na", "4e", 0, 0.919, 0.25], ["Fe", "4e", 0, 0.5558, 0.25], ["O", "4e", 0, 0.7142, 0.25], ["O", "8f", 0.2101, 0.4605, 0.51]], "relaxed_in": "r²SCAN+U (U = 2.5 eV on Fe)", "starting_structure": "a calculated one from the Alexandria database"}, "values": {"filled_shells": {"K 3p": {"electrons_per_atom": 6.0, "centre_eV": -12.02, "lower_mark_eV": -12.1, "upper_mark_eV": -11.8}, "Fe 3d": {"electrons_per_atom": 5.7, "centre_eV": -5.01, "lower_mark_eV": -6.4, "upper_mark_eV": -1.5}, "O 2p": {"electrons_per_atom": 5.1, "centre_eV": -2.15, "lower_mark_eV": -4.7, "upper_mark_eV": -0.4}}, "shares_within_0.3_eV_of_the_valence_band_top_percent": {"O 2p": 86, "Fe 3d": 11, "the rest": 3}, "shares_within_0.3_eV_of_the_conduction_band_bottom_percent": {"O 2p": 60, "Fe 3d": 33, "the rest": 7}, "shares_of_the_highest_filled_state_percent": {"O 2p": 87, "Fe 3d": 11, "the rest": 2}, "shares_of_the_lowest_empty_state_percent": {"O 2p": 58, "Fe 3d": 33, "the rest": 9}}, "ground_state": {"method": "r²SCAN+U", "program": "our DFT code", "energy_above_hull_meV_per_atom": 0, "magnetic_order": "antiferromagnetic"}, "notes_on_the_results": {"notes": ["The highest energy at which K 3p holds most of the states is −11.70 eV, and the next band begins 5.20 eV above that.", "The remaining notes are on the crystal's structure and ground state.", "The electrons with a U may settle in several states, and this is the lowest that a search found in this cell."]}, "run_times": {"this_property": ["Our DFT code, r²SCAN+U single point with density of states (12 atoms, 5×5×5 k-mesh, 11×11×11 k-mesh for the density of states, spin-polarised): 1.7 min on 16 vCPUs (Intel Xeon)."]}}